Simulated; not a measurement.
{"formula": "Sc12In3Ga", "space_group": "P4/mmm", "property": "Bader charges", "method": {"name": "r²SCAN, with Bader's analysis of the density", "program": "our DFT code", "known_error": "In our tests on over 100 crystals, our DFT code's and VASP's mean charges of an element differed by 0.01 e in the median, and by about 0.3 e at most, in perchlorates, where our DFT code's match a calculation with all the electrons."}, "notes": ["Sites are numbered by element in the order of the structure's list, and are given only where an element's atoms differ by 0.05 e or more.", "A Bader charge is not an oxidation state: in a salt it's usually smaller, and in an alloy it also counts how the atoms share the space.", "Our own script averages the atoms' charges, and gives any maximum of the density on a bond between two like atoms of a non-metal or metalloid to those atoms.", "Electrons between the atoms, as in an electride, count as an atom's unless the density has a maximum there.", "The remaining notes are on the crystal's structure and ground state.", "r²SCAN can give a metal moments that are too large, or that the real one lacks, and can choose the wrong order."], "structure": {"cell": {"a": 4.493, "c": 17.961}, "sites": [["Sc", "1a", 0, 0, 0], ["Sc", "1b", 0, 0, 0.5], ["Sc", "2g", 0, 0, 0.2532], ["Sc", "4i", 0, 0.5, 0.1267], ["Sc", "4i", 0, 0.5, 0.3804], ["In", "1c", 0.5, 0.5, 0], ["In", "2h", 0.5, 0.5, 0.253], ["Ga", "1d", 0.5, 0.5, 0.5]], "relaxed_in": "r²SCAN", "starting_structure": "a calculated one from the Alexandria database"}, "values": {"mean_charges_e": {"Sc": 0.86, "In": -2.43, "Ga": -2.39}, "charges_of_unlike_sites_e": {"Sc1": 0.94, "Sc2": 0.04, "Sc3": 0.98, "Sc4": 0.91, "Sc5": 0.94}, "mean_basin_volumes_Å3": {"Sc": 16.8, "In": 40.1, "Ga": 35.8}, "electrons_outside_the_atoms_per_formula_unit": 0.63}, "ground_state": {"method": "r²SCAN", "program": "our DFT code", "energy_above_hull_meV_per_atom": 29, "magnetic_order": "ferromagnetic"}, "notes_on_the_results": {"notes": ["The density has maxima away from the nuclei, whose 0.63 electrons per formula unit belong to no atom."]}, "run_times": {"this_property": ["Our DFT code, r²SCAN single point with Bader charges (16 atoms, 676 k-points, spin-polarised): 85 s on 16 vCPUs (AMD EPYC)."]}}